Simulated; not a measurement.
{"formula": "Ti2PdAu2", "space_group": "C2/m", "property": "magnetic ground state among collinear orders", "method": {"name": "r²SCAN", "program": "dft", "known_error": "On metals with no moment on V to Ni or in an f shell in our tests, it told rightly whether a magnet has a net moment or is an antiferromagnet in 4 of 7, gave moments to 7 of 18 that have no magnetic order, and made weak magnets' moments several times too large. Its competing phases and elements may have used any of our builds. Put on one zero, their energies agreed within 0.13 meV per atom in nine of ten, but about one magnetic run in fifty ended in another state."}, "notes": ["The moments are spins alone, and a site's is that within a sphere whose radius is about 0.4 of its atom's shortest bond.", "A label such as Ti1 counts that element's sites, in the structure's order.", "The values with spin–orbit coupling rest on a further run, with no atom moved and the spins started along c. All the others leave it out.", "r²SCAN can give a metal moments that are too large, or that the real one lacks, and can choose the wrong order."], "caution": "Some of these results are doubtful; see the notes after them.", "structure": {"cell": {"a": 9.189, "b": 3.219, "c": 11.225, "beta": 98.5}, "sites": [["Ti", "4i", 0.048, 0, 0.3479], ["Ti", "4i", 0.1444, 0, 0.0644], ["Pd", "4i", 0.2651, 0, 0.7461], ["Au", "4i", 0.3525, 0, 0.4492], ["Au", "4i", 0.4376, 0, 0.1483]], "relaxed_in": "r²SCAN", "starting_structure": "a calculated one from the Alexandria database"}, "values": {"magnetic_order": "antiferromagnetic", "kind_of_order_is_decided_in_this_method": false, "net_moment_μB_per_formula_unit": 0.0, "site_moments_μB": {"Ti1": [0.09, -0.09], "Ti2": [0.62, -0.62]}, "with_spin_orbit": {"sizes_of_spin_moments_μB": {"Ti": {"from": 0.08, "to": 0.6}}}, "without_it_on_the_same_k_points": {"sizes_of_spin_moments_μB": {"Ti": {"from": 0.09, "to": 0.61}}}, "list_of_orders": [{"order": "the ground state's order (spins opposed in none of the Ti2–Ti2 pairs at 2.83 Å, none at 3.05 Å and all at 9.82 Å)", "energy_meV_per_magnetic_atom": -1.3}, {"order": "parallel spins", "energy_meV_per_magnetic_atom": 0}, {"order": "spins opposed in none of the Ti2–Ti2 pairs at 2.83 Å, 1/4 at 3.05 Å and 3/4 at 9.82 Å", "energy_meV_per_magnetic_atom": 4.6}, {"order": "spins opposed in none of the Ti2–Ti2 pairs at 2.83 Å, half at 3.05 Å and half at 9.82 Å", "energy_meV_per_magnetic_atom": 7.0}, {"order": "spins opposed in all of the Ti2–Ti2 pairs at 2.83 Å, none at 3.05 Å and none at 9.82 Å", "energy_meV_per_magnetic_atom": 76}]}, "ground_state": {"method": "r²SCAN", "program": "dft", "energy_above_hull_meV_per_atom": 42}, "notes_on_the_results": {"notes": ["By their coarse meshes of k-points, the list's energies can be several meV off.", "The crystal's relaxation moved far from the starting structure.", "The magnetic order is undecided, since the lowest states are too close to rank with confidence. One of them has a net moment of 0.7 μB per formula unit, and the values are for another. Spins are parallel out to 9.74 Å, and opposed in all of the Ti2–Ti2 pairs at 9.82 Å and in none at 10.06 Å. The spins form (001) layers 1.4 to 9.7 Å apart, two up and two down.", "This is the lowest state found from 19 collinear starts. The list's distances and energies, per magnetic atom, are from rougher runs with fewer k-points, on the structure relaxed from parallel spins. With the full k-points, and relaxed only where that promised a gain, this state lies 1.7 meV per magnetic atom below parallel spins. Relaxing this order promised next to no gain, so its structure is the one to which the parallel start relaxed. The list leaves out further states, from +11.1 up. The atoms that count as magnetic here are half of the Ti."]}}